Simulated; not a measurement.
{"formula": "Sr2AlO3F", "space_group": "P4/nmm", "property": "effective masses", "method": {"name": "r²SCAN without spin–orbit coupling or phonons, as the bare bands' conductivity masses, averaged over each edge's carriers at 300 K", "program": "The DFT code and BoltzTraP2 26.3.1", "known_error": "In our tests against HSE06 with spin–orbit coupling, r²SCAN's mean masses were 8% off for the electrons of 12 semiconductors and 13% off for the holes of nine, which were mostly too light."}, "notes": ["A carrier's mass is the harmonic mean over directions.", "The distance to the next band is the least at one k-point, among the states within 0.1 eV of the edge.", "Values are capped at 50 mₑ. A heavier mass is only rough, and the interpolation's noise can make it far too light.", "The remaining notes are on the crystal's structure and ground state.", "The gap in r²SCAN is typically 20 to 30% too narrow, by our tests."], "values": {"electron_mass_mₑ": 0.58, "electron_masses_by_direction_mₑ": {"in the ab plane": 0.51, "along c": 0.82}, "electron_density_of_states_mass_mₑ": 0.57, "effective_density_of_conduction_states_at_300_K_per_cm3": 1.1e+19, "conduction_bottom_at": "Γ", "distance_to_the_next_conduction_band_eV": 0.16, "hole_mass_mₑ": 1.3, "hole_masses_by_direction_mₑ": {"in the ab plane": 0.88, "along c": "over 50"}, "hole_density_of_states_mass_mₑ": 3.1, "effective_density_of_valence_states_at_300_K_per_cm3": 1.4e+20, "valence_top_at": "A", "distance_to_the_next_valence_band_eV": 0.0}, "structure": {"origin_choice": 2, "cell": {"a": 3.725, "c": 13.21}, "sites": [["Sr", "2c", 0.25, 0.25, 0.1018], ["Sr", "2c", 0.25, 0.25, 0.3765], ["Al", "2c", 0.25, 0.25, 0.7743], ["O", "2c", 0.25, 0.25, 0.9117], ["O", "4f", 0.75, 0.25, 0.2513], ["F", "2c", 0.25, 0.25, 0.5686]], "relaxed_in": "r²SCAN", "starting_structure": "a calculated one, made by putting other elements into a structure from the Materials Project or the Crystallography Open Database and relaxing it with the learned potential PET-OMat"}, "ground_state": {"method": "r²SCAN", "program": "dft", "energy_above_hull_meV_per_atom": 17, "magnetic_order": "none"}, "notes_on_the_results": {"notes": ["Holes, whose edge lies at A: 0.88 mₑ in the ab plane and over 100000 along c, with a harmonic mean of 1.31. Their density-of-states mass, with all bands and valleys, is 3.14 mₑ. Two bands meet at the edge."]}, "run_times": {"this_property": ["r²SCAN single point with band energies, 2 runs (14 atoms, 50 k-points): 6 s (bands at 1 k-point) and 10 s (bands at 44 k-points) on 4 vCPUs (AMD EPYC).", "r²SCAN single point with band energies, 4 runs (14 atoms, 50 k-points): from 10 s (bands at 107 k-points) to 20 s (bands at 320 k-points) on 16 vCPUs (AMD EPYC), summing to 55 s.", "BoltzTraP2, band interpolation and Boltzmann transport (14 atoms, 4 bands, 244 irreducible k-points): 3 s on 4 vCPUs (Intel Xeon).", "Together these used 16 vCPU-minutes."]}}